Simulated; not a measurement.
{"formula": "Ca2Os2O7", "space_group": "Fd-3m", "property": "relaxed structure and formation energy", "method": {"name": "r²SCAN", "program": "dft", "known_error": "On oxides and halides in our tests, it missed measured formation enthalpies by 0.07 eV per atom and volumes by 1% on average. Its competing phases and elements may have used any of our builds. Put on one zero, their energies agreed within 0.13 meV per atom in nine of ten, but about one magnetic run in fifty ended in another state."}, "notes": ["A learned potential took the relaxation's first steps, and DFT finished it. No distortion of lower symmetry was looked for, except any that an order of spins or orbitals brings, so the crystal may be unstable against one.", "The values with spin–orbit coupling rest on a further run, with no atom moved and the spins started along c. All the others leave it out.", "The hull is built from a list of measured and predicted phases of these elements, in the same method. Most of those were relaxed by a learned potential and then loosely by DFT, which in a few left the potential's cell as it was.", "In our tests the cohesive energies of 22 transition metals missed by 0.4 eV per atom on average, and a compound carries its elements' errors in proportion.", "A label such as O1 counts that element's sites, in the structure's order.", "The formation energy is relative to fcc Ca, hcp Os and O₂ molecules.", "Its gap is called direct or indirect in the zone of the magnetic cell, which is twice as large as the crystal's primitive cell and folds its bands.", "With spin–orbit coupling a gap in r²SCAN is usually too narrow, so it needn't be nearer the real one than the gap without.", "The magnetic orders were compared without spin–orbit coupling, which is strong on Os, and can change which is lowest.", "r²SCAN can choose the wrong magnetic order, or give one to a crystal that really has none."], "caution": "Some of these results are doubtful; see the notes after them.", "structure": {"origin_choice": 2, "cell": {"a": 10.245}, "sites": [["Ca", "16c", 0, 0, 0], ["Os", "16d", 0.5, 0.5, 0.5], ["O", "8a", 0.125, 0.125, 0.125], ["O", "48f", 0.4315, 0.125, 0.125]], "relaxed_in": "r²SCAN", "before_relaxation": {"source": "a calculated one from the Alexandria database", "space_group": "Fd-3m", "origin_choice": 2, "cell": {"a": 10.335}, "sites": [["Ca", "16c", 0, 0, 0], ["Os", "16d", 0.5, 0.5, 0.5], ["O", "8a", 0.125, 0.125, 0.125], ["O", "48f", 0.4327, 0.125, 0.125]]}}, "values": {"formation_energy_eV_per_atom": -2.012, "energy_above_hull_meV_per_atom": 8, "cohesive_energy_eV_per_atom": 5.67, "band_gap_eV": 0.54, "gap_is_direct": false, "least_direct_gap_eV": 0.69, "density_g_per_cm3": 7.07, "volume_Å3_per_atom": 12.22, "magnetic_order": "antiferromagnetic", "kind_of_order_is_decided_in_this_method": true, "net_moment_μB_per_formula_unit": 0.0, "formation_energy_with_spin_orbit_eV_per_atom": -2.016, "band_gap_with_spin_orbit_eV": 0.28, "dimensions_of_bonding": 3, "is_polar": false, "nearest_neighbours_Å": {"Os–O": 1.94, "Ca–O": 2.22}, "neighbours": {"Ca": "8 O (2 at 2.22 and 6 at 2.60 Å, the nearest two 180° apart)", "Os": "6 O at 1.94 Å [OsO₆ octahedron]", "O1": "4 Ca at 2.22 Å", "O2": "2 Os at 1.94 Å (138° apart) and 2 Ca at 2.60 Å"}, "shortest_distances_of_other_pairs_Å": {"Ca–Ca": 3.62, "Ca–Os": 3.62, "Os–Os": 3.62}, "lowest_mixture_of_other_formulas": [{"formula": "CaOs2O6", "space_group": "P-31m", "share_of_atoms": 0.545, "formation_energy_eV_per_atom": -1.658, "structure_is_from": "OQMD"}, {"formula": "Ca4Os2O9", "space_group": "P2_1/c", "share_of_atoms": 0.455, "formation_energy_eV_per_atom": -2.38, "structure_is_by_analogy": true}], "energy_above_that_mixture_meV_per_atom": -25}, "measured": ["Measured on Ca2Os2O7 (weberite, orthorhombic, Imma): band gap 0.24 eV (20 K, optical reflectance).", "Measured on Ca2Os2O7 (Imma): optical gap 0.24 eV (roughly, a direct gap, at 20 K, by linear extrapolation of optical conductivity, on a polycrystal).", "Measured on Ca2Os2O7 (Imma): volume 12.22 Å³/atom (diffraction)."], "notes_on_the_results": {"notes": ["Through its 8 O, Ca shares edges with 6 Ca and 6 Os. Through its 6 O, Os shares edges with 6 Ca, and corners with 6 Os (Os–O–Os 138°).", "The crystal lies 8 meV per atom above another structure of this formula, one from the Materials Project in space group Ima2. That structure has a formation energy of −2.020 eV per atom and 12.3 Å³ per atom, and is listed with 22 atoms in its primitive cell. On its own mesh of k-points, that structure's gap is 0.4 eV in r²SCAN (a full calculation may find another magnetic order, and a gap that differs by about 1 eV).", "The relaxed crystal is itself among the listed phases, one built by analogy with a form of Ca₂Ru₂O₇.", "In its magnetic order, a distortion shifts atoms by up to 0.07 Å, which is averaged out in the structure that is given. Before that averaging, Os has 6 O (2 at 1.92, 2 at 1.94 and 2 at 1.97 Å).", "Its band edges weren't searched for again with spin–orbit coupling, so its gap with that may be too wide.", "Without a U, the gap in r²SCAN of a compound with moments on an open d shell can be several times too narrow."]}, "run_times": {"relaxation_and_ground_state": ["The learned potential PET-MAD, first guess at the structure, which DFT may not use (22 atoms): 14 s on 4 vCPUs (AMD EPYC).", "r²SCAN single point, 7 runs (22 atoms, 4×4×4 k-mesh): from 6 s (light settings) to 51 s (spin-polarised) on 4 vCPUs (Intel Xeon), summing to 2.7 min.", "r²SCAN single point, 6 runs (spin-polarised): from 6 s (22 atoms, 7×7×7 k-mesh) to 33 s (44 atoms, 72 k-points) on 16 vCPUs, summing to 2.1 min.", "r²SCAN relaxation, 5 runs (spin-polarised): from 9 s (22 atoms, 5×5×5 k-mesh, 5 steps) to 32 s (44 atoms, 36 k-points, 6 steps) on 16 vCPUs, summing to 85 s.", "r²SCAN single point with band energies, 3 runs (44 atoms, spin-polarised): from 25 s (36 k-points, bands at 12 k-points) to 1.9 min (72 k-points, bands at 49 k-points) on 16 vCPUs, summing to 2.9 min.", "r²SCAN+SOC single point with band energies (44 atoms, 36 k-points, bands at 12 k-points): 2.3 min on 16 vCPUs (Intel Xeon).", "Together these used 2.5 vCPU-hours."]}}